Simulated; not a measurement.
{"formula": "Ca3GeN3", "space_group": "R-3", "property": "surface energy and band edges", "of": {"face": "(0 1 -1 2)", "termination": "Ca, with N at 0.40 Å beneath it as cut"}, "method": {"name": "r²SCAN on a slab, with HSE06 for the band edges that are marked so", "program": "dft", "known_error": "In our tests on ten faces, ionisation energies were on average 0.4 eV off in HSE06 and 0.8 in r²SCAN, and up to 1.1 and 1.7 too low (MgO), and seven faces' affinities 0.3 and 0.4 eV off on average, and up to 0.9 and 1.2; the surface energy is untested."}, "notes": ["The band edges given are the crystal's own.", "Broken Ge–Ge bonds may be left dangling, and a face that rebonds can have a far lower energy and other band edges.", "The surface stress is rough: in our test on one face of a metal, it went from 0.8 to 1.9 N/m with the mesh and the thickness.", "The cut breaks 14.2 Ca–N (2.40 to 2.75 Å) and 1.8 Ge–Ge (2.42 Å) bonds per nm², for the two new faces together.", "The slab is bare and stoichiometric. A learned potential (PET-OMat) chose its cut and starting positions, from which r²SCAN relaxed it, with its middle held. A reconstruction may have been missed."], "caution": "Some of these results are doubtful; see the notes after them.", "values": {"surface_energy_J_per_m2": 1.02, "ionisation_energy_eV": 3.03, "electron_affinity_eV": 2.24, "ionisation_energy_hse06_eV": 3.33, "electron_affinity_hse06_eV": 2.07, "work_function_eV": 2.52, "gap_at_face_eV": 0.0, "tensile_surface_stress_averaged_over_directions_N_per_m": 0.0, "outer_atoms_move_out_from_slab_middle_A": {"Ca": -0.13}}, "structure": {"cell": {"a": 9.176, "c": 9.289}, "sites": [["Ca", "18f", 0.047, 0.2783, 0.1755], ["Ge", "6c", 0, 0, 0.3695], ["N", "18f", 0.0426, 0.2143, 0.6951]], "relaxed_in": "r²SCAN", "starting_structure": "a calculated one from the Open Quantum Materials Database", "slab": {"atoms": 70, "thickness_A": 20.1, "surface_cell": {"a": 6.14, "b": 9.18, "gamma": 90.0}}}, "ground_state": {"method": "r²SCAN", "program": "dft", "energy_above_hull_meV_per_atom": 0, "magnetic_order": "none"}, "notes_on_the_results": {"notes": ["Those differ slightly, which adds to the error of any difference between the runs, and can by itself fail a check.", "The face has states of its own at the Fermi level. Moments or a larger reconstruction could open a gap and lower the energy.", "HSE06 was run on a mesh that is coarse for a slab with no gap, so its band edges are less sure.", "The remaining notes are on the crystal's structure and ground state.", "At its size, the gap in r²SCAN is typically 20 to 40% too narrow, by our tests, and can be under half the real one."]}, "run_times": {"this_property": ["The learned potential PET-OMat, first guess at the structure, which DFT may not use (14 atoms): 9 s on 4 vCPUs (Intel Xeon).", "The learned potential PET-OMat, screening and relaxations of candidate slabs, 4 runs (at most 128 atoms): from 66 s (1 face) to 6.5 min (14 faces) on 16 vCPUs, summing to 11 min.", "r²SCAN relaxation in a fixed cell, 8 runs (cell with vacuum): from 24 s (28 atoms, 16 k-points, 6 steps) to 74 s (70 atoms, 24 k-points, 4 steps) on 16 vCPUs (AMD EPYC), summing to 5.5 min.", "r²SCAN single point, 9 runs: from 16 s (28 atoms, 25 k-points, cell with vacuum) to 2.2 min (70 atoms, 54 k-points, cell with vacuum) on 16 vCPUs (AMD EPYC), summing to 6.8 min.", "r²SCAN single point, 2 runs: 20 s (28 atoms, 9 k-points, cell with vacuum) and 26 s (14 atoms, 150 k-points) on 4 vCPUs (AMD EPYC).", "HSE06 single point with band energies (14 atoms, 81 k-points, bands at 2 k-points): 28 s on 16 vCPUs (AMD EPYC).", "r²SCAN single point with band energies, 2 runs (14 atoms, bands at 1 k-point): 9 s (81 k-points) and 11 s (100 k-points) on 4 vCPUs (AMD EPYC).", "r²SCAN single point with band energies (42 atoms, 25 k-points, bands at 20 k-points, cell with vacuum): 43 s on 16 vCPUs (AMD EPYC).", "HSE06 single point, 2 runs (cell with vacuum): 44 s (28 atoms, 9 k-points) and 2.4 min (42 atoms, 12 k-points) on 16 vCPUs (AMD EPYC).", "r²SCAN single point (84 atoms, 36 k-points, cell with vacuum): 2.5 min on 16 vCPUs (AMD EPYC).", "HSE06 single point (56 atoms, 9 k-points, cell with vacuum): 28 min on 16 vCPUs (AMD EPYC).", "Together these used 15 vCPU-hours.", "These runs were for 3 cuts of its faces together."]}}